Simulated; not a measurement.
{"formula": "Sr2ScPt4Al3", "space_group": "P-4m2", "property": "electric field gradients and quadrupole couplings", "method": {"name": "r²SCAN", "program": "dft", "known_error": "These runs use's own PAW data, which differ from the ground state's."}, "notes": ["The gradients are for atoms at rest. Vzz is the tensor's principal value of largest size. A coupling is the size of eQVzz/h, for the isotope's tabulated quadrupole moment Q (Stone, IAEA, INDC(NDS)-0833, 2021). A site's number counts its element's sites in the structure's order.", "Spin–orbit coupling is left out, which can move the gradients at and beside Pt. In our tests it moved some heavy elements' by next to nothing, and Bi's in Bi₂Se₃ by over half.", "At Sr, Sc, Al1 and Al2, a coarser mesh of k-points may change the gradient by up to a quarter, or by 0.04 × 10²¹ V/m² where it is small."], "values": {"sites": {"Sr": {"Vzz_1e21_V_per_m2": 2.34, "asymmetry": 0.37, "isotope": "87Sr", "quadrupole_coupling_size_MHz": 17.3, "highest_NQR_line_MHz": 2.85}, "Sc": {"Vzz_1e21_V_per_m2": 2.93, "asymmetry": 0.0, "isotope": "45Sc", "quadrupole_coupling_size_MHz": 15.6, "highest_NQR_line_MHz": 3.34}, "Pt1": {"Vzz_1e21_V_per_m2": 19.6, "asymmetry": 0.0, "Vzz_axis": "along c"}, "Pt2": {"Vzz_1e21_V_per_m2": 15.1, "asymmetry": 0.0, "Vzz_axis": "along c"}, "Pt3": {"Vzz_1e21_V_per_m2": 30.7, "asymmetry": 0.66, "Vzz_axis": "at right angles to c"}, "Al1": {"Vzz_1e21_V_per_m2": 0.41, "asymmetry": 0.0, "isotope": "27Al", "quadrupole_coupling_size_MHz": 1.44, "highest_NQR_line_MHz": 0.433}, "Al2": {"Vzz_1e21_V_per_m2": -1.17, "asymmetry": 0.15, "isotope": "27Al", "quadrupole_coupling_size_MHz": 4.15, "highest_NQR_line_MHz": 1.24}}}, "structure": {"cell": {"a": 4.388, "c": 10.659}, "sites": [["Sr", "2g", 0, 0.5, 0.2641], ["Sc", "1a", 0, 0, 0], ["Pt", "1c", 0.5, 0.5, 0.5], ["Pt", "1d", 0, 0, 0.5], ["Pt", "2g", 0, 0.5, 0.8578], ["Al", "1b", 0.5, 0.5, 0], ["Al", "2g", 0, 0.5, 0.6161]], "relaxed_in": "r²SCAN", "starting_structure": "a calculated one from the Alexandria database"}, "ground_state": {"method": "r²SCAN", "program": "dft", "energy_above_hull_meV_per_atom": 33, "magnetic_order": "none"}, "notes_on_the_results": {"notes": ["By Löwdin's projections in the DFT code, Pt1's d orbitals hold 9.10 electrons, and dxy + dx²−y² − (dxz + dyz)/2 − dz² is −0.09, with z along the axis of Vzz; Pt2's d orbitals hold 9.09 electrons, and dxy + dx²−y² − (dxz + dyz)/2 − dz² is −0.08, with z along the axis of Vzz; Pt3's d orbitals hold 9.05 electrons, and dxy + dx²−y² − (dxz + dyz)/2 − dz² is −0.03, with z along the axis of Vzz. These counts move charge from anions to cations, so they compare only between sites with like neighbours, and to about 0.03 electron. A positive imbalance makes Vzz more positive, but uneven p orbitals, which aren't counted, often outweigh it.", "The gradient at Pt1, Pt2 and Pt3 is what is left of large parts that cancel.", "We haven't compared a gradient at Pt1, Pt2 and Pt3 with measurement, so the known error doesn't cover it."]}, "run_times": {"this_property": ["r²SCAN single point with electric field gradients (10 atoms, 1,960 k-points): 1.9 min on 4 vCPUs (Intel Xeon).", "r²SCAN single point with electric field gradients on a coarser k-mesh as a check (10 atoms, 968 k-points): 87 s on 4 vCPUs (Intel Xeon).", "r²SCAN single point (10 atoms, 432 k-points): 32 s on 4 vCPUs (AMD EPYC).", "Together these used 16 vCPU-minutes."]}}